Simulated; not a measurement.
{"formula": "FeRhIrGa", "space_group": "F-43m", "property": "Bader charges", "method": {"name": "r²SCAN, with Bader's analysis of the density", "program": "our DFT code", "known_error": "In our tests on over 100 crystals, our DFT code's and VASP's mean charges of an element differed by 0.01 e in the median, and by about 0.3 e at most, in perchlorates, where our DFT code's match a calculation with all the electrons."}, "notes": ["A Bader charge is not an oxidation state: in a salt it's usually smaller, and in an alloy it also counts how the atoms share the space.", "Our own script averages the atoms' charges, and gives any maximum of the density on a bond between two like atoms of a non-metal or metalloid to those atoms.", "Electrons between the atoms, as in an electride, count as an atom's unless the density has a maximum there.", "The values leave out spin–orbit coupling.", "The remaining notes are on the crystal's structure and ground state.", "r²SCAN puts the magnetic metals Cr, Fe and Co too low in energy beside many of their compounds, so one that has been made can seem unstable, most of all where that element is among its competing phases.", "r²SCAN can give a metal moments that are too large, or that the real one lacks, and can choose the wrong order."], "structure": {"cell": {"a": 6.009}, "sites": [["Fe", "4a", 0, 0, 0], ["Rh", "4c", 0.25, 0.25, 0.25], ["Ir", "4d", 0.75, 0.75, 0.75], ["Ga", "4b", 0.5, 0.5, 0.5]], "relaxed_in": "r²SCAN", "starting_structure": "a calculated one from the Alexandria database"}, "values": {"mean_charges_e": {"Fe": 0.82, "Rh": -0.51, "Ir": -1.01, "Ga": 0.7}, "mean_basin_volumes_Å3": {"Fe": 9.6, "Rh": 15.7, "Ir": 18.6, "Ga": 10.4}}, "ground_state": {"method": "r²SCAN", "program": "our DFT code", "energy_above_hull_meV_per_atom": 1, "magnetic_order": "ferromagnetic"}, "run_times": {"this_property": ["Our DFT code, r²SCAN single point with Bader charges (4 atoms, 16×16×16 k-mesh, spin-polarised): 60 s on 4 vCPUs (AMD EPYC)."]}}